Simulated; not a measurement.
{"material": "amorphous Ge₀.₈Si₀.₂O₂ on GaN", "family": "amorphous insulators on GaN and silicon carbide", "design": {"channel": "GaN", "host": "Ge", "guest": "Si", "share": 0.2, "nitrogen": 0}, "what": "one periodic stack of amorphous Ge₀.₈Si₀.₂O₂ and GaN(0001), with two interfaces", "formula": "Ga120Ge32H18N120O89Si8", "method": "Quenched from the melt with the learned potential PET-MAD, and partly relaxed in r²SCAN with the channel's inner planes held. The barriers use this stack's line-up, HSE06 edges for the channel, and dielectric-dependent PBE0 edges for the vibrating glass. The channel is two mirrored halves, whose backs are capped with hydrogen and face each other across a gap.", "check_against_measurements": {"summary": "Barriers for holes were compared with 18 photoemission values from three groups, mostly of simple oxides on GaN. A change of insulator within one group's values was 0.63 eV off, against 1.03 eV for predicting no change, but among the metal oxides alone it was hardly better than predicting no change. Barriers for electrons failed the same check (1.6 eV off, no better than no change), and oxynitrides, the interface's own dipole and the other properties are unchecked.", "properties": {"barrier for holes": {"bar": "missed, with an error in a change of 0.63 eV, where 0.5 was allowed and predicting no change gives 1.03", "least_change_taken_as_resolved": "0.65 eV"}}, "failed": {"barrier for electrons": "an error in a change of 1.63 eV, against a bar of 0.50 and 1.60 for predicting no change"}}, "known_limit": "Against 12 measured cases on GaN and SiC, ten of this method's conduction edges were within about 0.8 eV, as often high as low. MgO's was about 3 eV too low, and that of an oxide of Al and Ti 1.5 eV too high. So a change in the barrier for electrons between insulators was no better than predicting none.", "caveats": ["By our own rule, a cell is partly crystallised if its cations' strongest Bragg peak is over half a perfect crystal's. Glassy ones have 0.15 to 0.4 of it, and some lie between.", "The hybrid's gaps of these glasses can miss those of real films by about 2 eV either way. Silica's is 9.9 eV against a measured 8.9 (Afanas'ev and Stesmans, 2000), and MgO's barriers on GaN are 2.3 eV for holes and 0.1 for electrons, against a measured 1.2 and 2.8 (Supardan and colleagues, 2019)."], "quench_ps": 13.8, "partly_crystallised": false, "strongest_bragg_peak_of_the_cations": 0.196, "barriers_ev": {"electrons": 1.745, "holes": 2.238}, "r2scan_gap_at_one_k_point_ev": 1.754, "largest_force_left_ev_angstrom": 0.07, "structure_from_learned_potential": {"lattice_angstrom": [[9.567, 5.524, 0.0], [-9.567, 5.524, 0.0], [0.0, 0.0, 48.464]], "sites_fractional": [["Ga", 0.9965, 0.4986, 0.5772], ["Ga", 0.1806, 0.8357, 0.5816], ["Ga", 0.006, 0.0026, 0.5758], ["Ga", 0.1631, 0.3328, 0.5788], ["Ga", 0.331, 0.6647, 0.5793], ["Ga", 0.3372, 0.1684, 0.5778], ["Ga", 0.5021, 0.5046, 0.5779], ["Ga", 0.677, 0.836, 0.5781], ["Ga", 0.4955, 0.9956, 0.5779], ["Ga", 0.6631, 0.3364, 0.5782], ["Ga", 0.8402, 0.668, 0.5764], ["Ga", 0.8256, 0.1628, 0.5797], ["N", 0.1679, 0.6664, 0.566], ["N", 0.3319, 0.0005, 0.5641], ["N", 0.1708, 0.1712, 0.5656], ["N", 0.3314, 0.5002, 0.5659], ["N", 0.5059, 0.8288, 0.5667], ["N", 0.4984, 0.339, 0.5646], ["N", 0.6732, 0.6685, 0.5654], ["N", 0.8363, 0.0024, 0.565], ["N", 0.6604, 0.1661, 0.5658], ["N", 0.8303, 0.4991, 0.5644], ["N", 0.0098, 0.8329, 0.5658], ["N", 0.9932, 0.3292, 0.566], ["Ga", 0.1672, 0.6677, 0.5255], ["Ga", 0.3322, 0.9995, 0.5248], ["Ga", 0.1682, 0.168, 0.5252], ["Ga", 0.3327, 0.5, 0.5254], ["Ga", 0.5007, 0.8324, 0.5255], ["Ga", 0.4997, 0.3339, 0.525], ["Ga", 0.6673, 0.6667, 0.5249], ["Ga", 0.8333, 0.0006, 0.5249], ["Ga", 0.6657, 0.1666, 0.5255], ["Ga", 0.8324, 0.4995, 0.5245], ["Ga", 0.0026, 0.8331, 0.5253], ["Ga", 0.9987, 0.3322, 0.5255], ["N", 0.0, 0.5, 0.5121], ["N", 0.1667, 0.8333, 0.5121], ["N", 0.0, 0.0, 0.5121], ["N", 0.1667, 0.3333, 0.5121], ["N", 0.3333, 0.6667, 0.5121], ["N", 0.3333, 0.1667, 0.5121], ["N", 0.5, 0.5, 0.5121], ["N", 0.6667, 0.8333, 0.5121], ["N", 0.5, 0.0, 0.5121], ["N", 0.6667, 0.3333, 0.5121], ["N", 0.8333, 0.6667, 0.5121], ["N", 0.8333, 0.1667, 0.5121], ["Ga", 0.0, 0.5, 0.4718], ["Ga", 0.1667, 0.8333, 0.4718], ["Ga", 0.0, 0.0, 0.4718], ["Ga", 0.1667, 0.3333, 0.4718], ["Ga", 0.3333, 0.6667, 0.4718], ["Ga", 0.3333, 0.1667, 0.4718], ["Ga", 0.5, 0.5, 0.4718], ["Ga", 0.6667, 0.8333, 0.4718], ["Ga", 0.5, 0.0, 0.4718], ["Ga", 0.6667, 0.3333, 0.4718], ["Ga", 0.8333, 0.6667, 0.4718], ["Ga", 0.8333, 0.1667, 0.4718], ["N", 0.1667, 0.6667, 0.4585], ["N", 0.3333, 1.0, 0.4585], ["N", 0.1667, 0.1667, 0.4585], ["N", 0.3333, 0.5, 0.4585], ["N", 0.5, 0.8333, 0.4585], ["N", 0.5, 0.3333, 0.4585], ["N", 0.6667, 0.6667, 0.4585], ["N", 0.8333, 1.0, 0.4585], ["N", 0.6667, 0.1667, 0.4585], ["N", 0.8333, 0.5, 0.4585], ["N", 0.0, 0.8333, 0.4585], ["N", 1.0, 0.3333, 0.4585], ["Ga", 0.1667, 0.6667, 0.4182], ["Ga", 0.3333, 1.0, 0.4182], ["Ga", 0.1667, 0.1667, 0.4182], ["Ga", 0.3333, 0.5, 0.4182], ["Ga", 0.5, 0.8333, 0.4182], ["Ga", 0.5, 0.3333, 0.4182], ["Ga", 0.6667, 0.6667, 0.4182], ["Ga", 0.8333, 1.0, 0.4182], ["Ga", 0.6667, 0.1667, 0.4182], ["Ga", 0.8333, 0.5, 0.4182], ["Ga", 0.0, 0.8333, 0.4182], ["Ga", 1.0, 0.3333, 0.4182], ["N", 0.0, 0.5, 0.405], ["N", 0.1667, 0.8333, 0.405], ["N", 0.0, 0.0, 0.405], ["N", 0.1667, 0.3333, 0.405], ["N", 0.3333, 0.6667, 0.405], ["N", 0.3333, 0.1667, 0.405], ["N", 0.5, 0.5, 0.405], ["N", 0.6667, 0.8333, 0.405], ["N", 0.5, 0.0, 0.405], ["N", 0.6667, 0.3333, 0.405], ["N", 0.8333, 0.6667, 0.405], ["N", 0.8333, 0.1667, 0.405], ["Ga", 0.0, 0.5, 0.3646], ["Ga", 0.1667, 0.8333, 0.3646], ["Ga", 0.0, 0.0, 0.3646], ["Ga", 0.1667, 0.3333, 0.3646], ["Ga", 0.3333, 0.6667, 0.3646], ["Ga", 0.3333, 0.1667, 0.3646], ["Ga", 0.5, 0.5, 0.3646], ["Ga", 0.6667, 0.8333, 0.3646], ["Ga", 0.5, 0.0, 0.3646], ["Ga", 0.6667, 0.3333, 0.3646], ["Ga", 0.8333, 0.6667, 0.3646], ["Ga", 0.8333, 0.1667, 0.3646], ["N", 0.1667, 0.6667, 0.3514], ["N", 0.3333, 1.0, 0.3514], ["N", 0.1667, 0.1667, 0.3514], ["N", 0.3333, 0.5, 0.3514], ["N", 0.5, 0.8333, 0.3514], ["N", 0.5, 0.3333, 0.3514], ["N", 0.6667, 0.6667, 0.3514], ["N", 0.8333, 1.0, 0.3514], ["N", 0.6667, 0.1667, 0.3514], ["N", 0.8333, 0.5, 0.3514], ["N", 0.0, 0.8333, 0.3514], ["N", 1.0, 0.3333, 0.3514], ["H", 0.3333, 1.0, 0.3303], ["H", 0.1667, 0.1667, 0.3303], ["H", 0.3333, 0.5, 0.3303], ["H", 0.5, 0.8333, 0.3303], ["H", 0.6667, 0.6667, 0.3303], ["H", 0.6667, 0.1667, 0.3303], ["H", 0.8333, 0.5, 0.3303], ["H", 0.0, 0.8333, 0.3303], ["H", 1.0, 0.3333, 0.3303], ["Ga", 0.0038, 0.5016, 0.0001], ["Ga", 0.1784, 0.8386, 0.9982], ["Ga", 0.0056, 0.0066, 0.0022], ["Ga", 0.1698, 0.3387, 0.0002], ["Ga", 0.3377, 0.6727, 0.9996], ["Ga", 0.3316, 0.1661, 0.9986], ["Ga", 0.5009, 0.5027, 0.0007], ["Ga", 0.67, 0.8317, 0.001], ["Ga", 0.5, 0.0045, 0.9973], ["Ga", 0.6727, 0.3432, 0.9984], ["Ga", 0.8445, 0.6719, 0.0018], ["Ga", 0.8339, 0.1671, 0.001], ["N", 0.1705, 0.6694, 0.0131], ["N", 0.3404, 0.0069, 0.0134], ["N", 0.1712, 0.1731, 0.0135], ["N", 0.3358, 0.5049, 0.0138], ["N", 0.5074, 0.8424, 0.0123], ["N", 0.5001, 0.3332, 0.0119], ["N", 0.6726, 0.6682, 0.0138], ["N", 0.8348, 0.0001, 0.0136], ["N", 0.6676, 0.1714, 0.0116], ["N", 0.8386, 0.502, 0.0143], ["N", 0.0125, 0.8427, 0.013], ["N", 0.9998, 0.3318, 0.0136], ["Ga", 0.1672, 0.6672, 0.0531], ["Ga", 0.3346, 0.0011, 0.053], ["Ga", 0.1685, 0.1683, 0.0536], ["Ga", 0.3336, 0.5008, 0.0535], ["Ga", 0.5008, 0.8353, 0.0529], ["Ga", 0.4999, 0.3325, 0.0526], ["Ga", 0.6673, 0.6665, 0.0538], ["Ga", 0.8333, 1.0, 0.0539], ["Ga", 0.6659, 0.1672, 0.0525], ["Ga", 0.8338, 0.4993, 0.0538], ["Ga", 0.0028, 0.8346, 0.0535], ["Ga", 0.0002, 0.3333, 0.0535], ["N", 0.0, 0.5, 0.0668], ["N", 0.1667, 0.8333, 0.0668], ["N", 0.0, 0.0, 0.0668], ["N", 0.1667, 0.3333, 0.0668], ["N", 0.3333, 0.6667, 0.0668], ["N", 0.3333, 0.1667, 0.0668], ["N", 0.5, 0.5, 0.0668], ["N", 0.6667, 0.8333, 0.0668], ["N", 0.5, 0.0, 0.0668], ["N", 0.6667, 0.3333, 0.0668], ["N", 0.8333, 0.6667, 0.0668], ["N", 0.8333, 0.1667, 0.0668], ["Ga", 0.0, 0.5, 0.1072], ["Ga", 0.1667, 0.8333, 0.1072], ["Ga", 0.0, 0.0, 0.1072], ["Ga", 0.1667, 0.3333, 0.1072], ["Ga", 0.3333, 0.6667, 0.1072], ["Ga", 0.3333, 0.1667, 0.1072], ["Ga", 0.5, 0.5, 0.1072], ["Ga", 0.6667, 0.8333, 0.1072], ["Ga", 0.5, 0.0, 0.1072], ["Ga", 0.6667, 0.3333, 0.1072], ["Ga", 0.8333, 0.6667, 0.1072], ["Ga", 0.8333, 0.1667, 0.1072], ["N", 0.1667, 0.6667, 0.1204], ["N", 0.3333, 1.0, 0.1204], ["N", 0.1667, 0.1667, 0.1204], ["N", 0.3333, 0.5, 0.1204], ["N", 0.5, 0.8333, 0.1204], ["N", 0.5, 0.3333, 0.1204], ["N", 0.6667, 0.6667, 0.1204], ["N", 0.8333, 1.0, 0.1204], ["N", 0.6667, 0.1667, 0.1204], ["N", 0.8333, 0.5, 0.1204], ["N", 0.0, 0.8333, 0.1204], ["N", 1.0, 0.3333, 0.1204], ["Ga", 0.1667, 0.6667, 0.1608], ["Ga", 0.3333, 1.0, 0.1608], ["Ga", 0.1667, 0.1667, 0.1608], ["Ga", 0.3333, 0.5, 0.1608], ["Ga", 0.5, 0.8333, 0.1608], ["Ga", 0.5, 0.3333, 0.1608], ["Ga", 0.6667, 0.6667, 0.1608], ["Ga", 0.8333, 1.0, 0.1608], ["Ga", 0.6667, 0.1667, 0.1608], ["Ga", 0.8333, 0.5, 0.1608], ["Ga", 0.0, 0.8333, 0.1608], ["Ga", 1.0, 0.3333, 0.1608], ["N", 0.0, 0.5, 0.174], ["N", 0.1667, 0.8333, 0.174], ["N", 0.0, 0.0, 0.174], ["N", 0.1667, 0.3333, 0.174], ["N", 0.3333, 0.6667, 0.174], ["N", 0.3333, 0.1667, 0.174], ["N", 0.5, 0.5, 0.174], ["N", 0.6667, 0.8333, 0.174], ["N", 0.5, 0.0, 0.174], ["N", 0.6667, 0.3333, 0.174], ["N", 0.8333, 0.6667, 0.174], ["N", 0.8333, 0.1667, 0.174], ["Ga", 0.0, 0.5, 0.2144], ["Ga", 0.1667, 0.8333, 0.2144], ["Ga", 0.0, 0.0, 0.2144], ["Ga", 0.1667, 0.3333, 0.2144], ["Ga", 0.3333, 0.6667, 0.2144], ["Ga", 0.3333, 0.1667, 0.2144], ["Ga", 0.5, 0.5, 0.2144], ["Ga", 0.6667, 0.8333, 0.2144], ["Ga", 0.5, 0.0, 0.2144], ["Ga", 0.6667, 0.3333, 0.2144], ["Ga", 0.8333, 0.6667, 0.2144], ["Ga", 0.8333, 0.1667, 0.2144], ["N", 0.1667, 0.6667, 0.2276], ["N", 0.3333, 1.0, 0.2276], ["N", 0.1667, 0.1667, 0.2276], ["N", 0.3333, 0.5, 0.2276], ["N", 0.5, 0.8333, 0.2276], ["N", 0.5, 0.3333, 0.2276], ["N", 0.6667, 0.6667, 0.2276], ["N", 0.8333, 1.0, 0.2276], ["N", 0.6667, 0.1667, 0.2276], ["N", 0.8333, 0.5, 0.2276], ["N", 0.0, 0.8333, 0.2276], ["N", 1.0, 0.3333, 0.2276], ["H", 0.3333, 1.0, 0.2486], ["H", 0.1667, 0.1667, 0.2486], ["H", 0.3333, 0.5, 0.2486], ["H", 0.5, 0.8333, 0.2486], ["H", 0.6667, 0.6667, 0.2486], ["H", 0.6667, 0.1667, 0.2486], ["H", 0.8333, 0.5, 0.2486], ["H", 0.0, 0.8333, 0.2486], ["H", 1.0, 0.3333, 0.2486], ["O", 0.7565, 0.8203, 0.8809], ["O", 0.105, 0.4738, 0.667], ["O", 0.7097, 0.8178, 0.9616], ["O", 0.4722, 0.5593, 0.8617], ["O", 0.3388, 0.4653, 0.6596], ["Ge", 0.4018, 0.8249, 0.8447], ["O", 0.0578, 0.0353, 0.868], ["O", 0.3674, 0.1529, 0.614], ["O", 0.4006, 0.6864, 0.9644], ["Ge", 0.1987, 0.4572, 0.6402], ["O", 0.5586, 0.1245, 0.6427], ["O", 0.9991, 0.036, 0.9634], ["O", 0.3196, 0.8242, 0.6713], ["Ge", 0.062, 0.0021, 0.677], ["O", 0.7163, 0.8097, 0.6181], ["O", 0.4936, 0.5439, 0.6151], ["Ge", 0.7959, 0.539, 0.9446], ["O", 0.2159, 0.5505, 0.9191], ["O", 0.4065, 0.8376, 0.8088], ["O", 0.1195, 0.2078, 0.7483], ["O", 0.273, 0.6564, 0.857], ["O", 0.5641, 0.8472, 0.854], ["O", 0.4292, 0.1055, 0.9096], ["Ge", 0.8332, 0.9756, 0.9431], ["O", 0.809, 0.1219, 0.9626], ["Ge", 0.841, 0.6953, 0.8119], ["O", 0.2069, 0.1289, 0.7966], ["Ge", 0.6776, 0.1078, 0.9372], ["O", 0.1778, 0.3519, 0.8708], ["O", 0.7135, 0.0302, 0.6669], ["O", 0.0323, 0.6292, 0.7653], ["O", 0.0344, 0.9898, 0.7117], ["O", 0.6111, 0.3153, 0.709], ["Ge", 0.3313, 0.9578, 0.9355], ["O", 0.9425, 0.9435, 0.9192], ["O", 0.0107, 0.843, 0.8164], ["O", 0.1545, 0.1714, 0.663], ["O", 0.4898, 0.7896, 0.6462], ["O", 0.8962, 0.6797, 0.966], ["Ge", 0.6286, 0.7313, 0.8566], ["O", 0.3794, 0.8899, 0.6069], ["O", 0.5228, 0.0468, 0.957], ["O", 0.2853, 0.1128, 0.9617], ["O", 0.7163, 0.731, 0.8266], ["O", 0.2754, 0.4583, 0.8197], ["Ge", 0.5973, 0.6489, 0.9415], ["O", 0.1355, 0.3274, 0.6162], ["Ge", 0.1823, 0.2016, 0.8809], ["Ge", 0.7399, 0.3038, 0.7281], ["Ge", 0.5605, 0.6752, 0.6385], ["O", 0.3228, 0.7223, 0.7603], ["O", 0.6325, 0.7161, 0.6719], ["Ge", 0.436, 0.2133, 0.7172], ["O", 0.8773, 0.7037, 0.6196], ["O", 0.508, 0.6843, 0.9162], ["Si", 0.9793, 0.6385, 0.6313], ["O", 0.8893, 0.5253, 0.9167], ["Ge", 0.4331, 0.1122, 0.8743], ["O", 0.1699, 0.3411, 0.9625], ["Ge", 0.1908, 0.7627, 0.7542], ["Ge", 0.5269, 0.3829, 0.8511], ["Ge", 0.9331, 0.8774, 0.8853], ["Ge", 0.6035, 0.861, 0.6781], ["Si", 0.5088, 0.2347, 0.632], ["O", 0.3776, 0.8488, 0.9159], ["O", 0.2237, 0.9133, 0.7723], ["Ge", 0.8604, 0.5794, 0.7533], ["O", 0.9787, 0.3101, 0.9179], ["Si", 0.412, 0.4925, 0.8012], ["O", 0.1375, 0.7713, 0.6236], ["Ge", 0.367, 0.6998, 0.9301], ["Si", 0.8779, 0.8545, 0.6289], ["Si", 0.6599, 0.9801, 0.7378], ["Si", 0.451, 0.778, 0.7822], ["Ge", 0.9822, 0.0395, 0.7412], ["O", 0.3836, 0.1859, 0.7514], ["O", 0.5889, 0.8992, 0.7662], ["O", 0.2671, 0.8484, 0.9655], ["O", 0.9954, 0.9836, 0.6128], ["O", 0.857, 0.566, 0.8292], ["O", 0.8922, 0.4272, 0.8698], ["O", 0.6695, 0.5117, 0.87], ["O", 0.3485, 0.3009, 0.7058], ["O", 0.7849, 0.6376, 0.7788], ["O", 0.5688, 0.8686, 0.7124], ["O", 0.9625, 0.5101, 0.6135], ["Ge", 0.8504, 0.5615, 0.8653], ["O", 0.517, 0.5099, 0.9635], ["O", 0.968, 0.9255, 0.767], ["O", 0.1945, 0.7954, 0.7186], ["O", 0.8217, 0.0231, 0.7345], ["O", 0.9003, 0.8932, 0.661], ["O", 0.0196, 0.4911, 0.9629], ["O", 0.6398, 0.3545, 0.6148], ["O", 0.6554, 0.1226, 0.7342], ["O", 0.939, 0.5877, 0.6628], ["O", 0.4709, 0.3039, 0.6577], ["O", 0.4852, 0.6569, 0.7926], ["Si", 0.2579, 0.8973, 0.6926], ["O", 0.3512, 0.2342, 0.8673], ["Ge", 0.1398, 0.0604, 0.9389], ["O", 0.717, 0.9903, 0.9198], ["Ge", 0.9315, 0.4305, 0.6739], ["O", 0.1846, 0.2035, 0.9165], ["O", 0.7121, 0.6109, 0.9243], ["O", 0.3633, 0.4104, 0.7723], ["O", 0.7029, 0.3759, 0.961], ["O", 0.9579, 0.7377, 0.8765], ["Ge", 0.1026, 0.4236, 0.9428], ["Ge", 0.2686, 0.2329, 0.7666], ["Ge", 0.8723, 0.3694, 0.9042], ["O", 0.501, 0.429, 0.8177], ["O", 0.3789, 0.0526, 0.7007], ["O", 0.8473, 0.6188, 0.7203], ["O", 0.7044, 0.2293, 0.9115], ["O", 0.1662, 0.9334, 0.9225], ["O", 0.778, 0.3932, 0.7588], ["O", 0.8914, 0.3684, 0.7072], ["Ge", 0.3257, 0.3066, 0.6707], ["O", 0.3658, 0.9537, 0.8565], ["O", 0.8278, 0.294, 0.652], ["Si", 0.7132, 0.1381, 0.6436], ["O", 0.2721, 0.6209, 0.6203], ["Ge", 0.2925, 0.509, 0.8543], ["Ge", 0.1054, 0.9493, 0.7892], ["Ge", 0.3141, 0.7903, 0.6363], ["O", 0.7522, 0.0987, 0.614], ["O", 0.5651, 0.2427, 0.8533], ["O", 0.1499, 0.9111, 0.6719]]}, "structure_after_r2scan": {"lattice_angstrom": [[9.567, 5.524, 0.0], [-9.567, 5.524, 0.0], [0.0, 0.0, 48.464]], "sites_fractional": [["Ga", 0.9933, 0.4946, 0.5771], ["Ga", 0.1794, 0.833, 0.5812], ["Ga", 0.0031, 0.999, 0.5761], ["Ga", 0.1596, 0.3291, 0.5791], ["Ga", 0.3271, 0.6616, 0.5804], ["Ga", 0.3362, 0.1656, 0.5782], ["Ga", 0.4986, 0.5031, 0.5789], ["Ga", 0.6743, 0.8349, 0.5787], ["Ga", 0.4922, 0.9913, 0.5796], ["Ga", 0.661, 0.334, 0.5786], ["Ga", 0.8372, 0.6643, 0.5766], ["Ga", 0.8203, 0.1574, 0.5797], ["N", 0.1649, 0.6628, 0.5661], ["N", 0.3316, 0.9981, 0.5642], ["N", 0.1689, 0.1676, 0.5659], ["N", 0.328, 0.4978, 0.5663], ["N", 0.5023, 0.826, 0.5673], ["N", 0.4965, 0.3381, 0.5651], ["N", 0.6703, 0.6667, 0.5659], ["N", 0.834, 0.9993, 0.5648], ["N", 0.6563, 0.1632, 0.5659], ["N", 0.8276, 0.4964, 0.5643], ["N", 0.0078, 0.8298, 0.5659], ["N", 0.9896, 0.3251, 0.5661], ["Ga", 0.167, 0.6673, 0.5256], ["Ga", 0.3327, 0.9995, 0.5249], ["Ga", 0.168, 0.1676, 0.5254], ["Ga", 0.3325, 0.4999, 0.5257], ["Ga", 0.5002, 0.8323, 0.5259], ["Ga", 0.4996, 0.3341, 0.5253], ["Ga", 0.6669, 0.6664, 0.5252], ["Ga", 0.833, 0.0003, 0.5249], ["Ga", 0.6648, 0.1662, 0.5257], ["Ga", 0.832, 0.4991, 0.5246], ["Ga", 0.0024, 0.8327, 0.5254], ["Ga", 0.9981, 0.3315, 0.5256], ["N", 0.0, 0.5, 0.5121], ["N", 0.1667, 0.8333, 0.5121], ["N", 0.0, 0.0, 0.5121], ["N", 0.1667, 0.3333, 0.5121], ["N", 0.3333, 0.6667, 0.5121], ["N", 0.3333, 0.1667, 0.5121], ["N", 0.5, 0.5, 0.5121], ["N", 0.6667, 0.8333, 0.5121], ["N", 0.5, 0.0, 0.5121], ["N", 0.6667, 0.3333, 0.5121], ["N", 0.8333, 0.6667, 0.5121], ["N", 0.8333, 0.1667, 0.5121], ["Ga", 0.0, 0.5, 0.4718], ["Ga", 0.1667, 0.8333, 0.4718], ["Ga", 0.0, 0.0, 0.4718], ["Ga", 0.1667, 0.3333, 0.4718], ["Ga", 0.3333, 0.6667, 0.4718], ["Ga", 0.3333, 0.1667, 0.4718], ["Ga", 0.5, 0.5, 0.4718], ["Ga", 0.6667, 0.8333, 0.4718], ["Ga", 0.5, 0.0, 0.4718], ["Ga", 0.6667, 0.3333, 0.4718], ["Ga", 0.8333, 0.6667, 0.4718], ["Ga", 0.8333, 0.1667, 0.4718], ["N", 0.1667, 0.6667, 0.4585], ["N", 0.3333, 1.0, 0.4585], ["N", 0.1667, 0.1667, 0.4585], ["N", 0.3333, 0.5, 0.4585], ["N", 0.5, 0.8333, 0.4585], ["N", 0.5, 0.3333, 0.4585], ["N", 0.6667, 0.6667, 0.4585], ["N", 0.8333, 1.0, 0.4585], ["N", 0.6667, 0.1667, 0.4585], ["N", 0.8333, 0.5, 0.4585], ["N", 0.0, 0.8333, 0.4585], ["N", 1.0, 0.3333, 0.4585], ["Ga", 0.1667, 0.6667, 0.4182], ["Ga", 0.3333, 1.0, 0.4182], ["Ga", 0.1667, 0.1667, 0.4182], ["Ga", 0.3333, 0.5, 0.4182], ["Ga", 0.5, 0.8333, 0.4182], ["Ga", 0.5, 0.3333, 0.4182], ["Ga", 0.6667, 0.6667, 0.4182], ["Ga", 0.8333, 1.0, 0.4182], ["Ga", 0.6667, 0.1667, 0.4182], ["Ga", 0.8333, 0.5, 0.4182], ["Ga", 0.0, 0.8333, 0.4182], ["Ga", 1.0, 0.3333, 0.4182], ["N", 0.0, 0.5, 0.405], ["N", 0.1667, 0.8333, 0.405], ["N", 0.0, 0.0, 0.405], ["N", 0.1667, 0.3333, 0.405], ["N", 0.3333, 0.6667, 0.405], ["N", 0.3333, 0.1667, 0.405], ["N", 0.5, 0.5, 0.405], ["N", 0.6667, 0.8333, 0.405], ["N", 0.5, 0.0, 0.405], ["N", 0.6667, 0.3333, 0.405], ["N", 0.8333, 0.6667, 0.405], ["N", 0.8333, 0.1667, 0.405], ["Ga", 0.0, 0.5, 0.3646], ["Ga", 0.1667, 0.8333, 0.3646], ["Ga", 0.0, 0.0, 0.3646], ["Ga", 0.1667, 0.3333, 0.3646], ["Ga", 0.3333, 0.6667, 0.3646], ["Ga", 0.3333, 0.1667, 0.3646], ["Ga", 0.5, 0.5, 0.3646], ["Ga", 0.6667, 0.8333, 0.3646], ["Ga", 0.5, 0.0, 0.3646], ["Ga", 0.6667, 0.3333, 0.3646], ["Ga", 0.8333, 0.6667, 0.3646], ["Ga", 0.8333, 0.1667, 0.3646], ["N", 0.1667, 0.6667, 0.3514], ["N", 0.3333, 1.0, 0.3514], ["N", 0.1667, 0.1667, 0.3514], ["N", 0.3333, 0.5, 0.3514], ["N", 0.5, 0.8333, 0.3514], ["N", 0.5, 0.3333, 0.3514], ["N", 0.6667, 0.6667, 0.3514], ["N", 0.8333, 1.0, 0.3514], ["N", 0.6667, 0.1667, 0.3514], ["N", 0.8333, 0.5, 0.3514], ["N", 0.0, 0.8333, 0.3514], ["N", 1.0, 0.3333, 0.3514], ["H", 0.3333, 1.0, 0.3303], ["H", 0.1667, 0.1667, 0.3303], ["H", 0.3333, 0.5, 0.3303], ["H", 0.5, 0.8333, 0.3303], ["H", 0.6667, 0.6667, 0.3303], ["H", 0.6667, 0.1667, 0.3303], ["H", 0.8333, 0.5, 0.3303], ["H", 0.0, 0.8333, 0.3303], ["H", 1.0, 0.3333, 0.3303], ["Ga", 0.0017, 0.5006, 0.0003], ["Ga", 0.1756, 0.8372, 0.9984], ["Ga", 0.0033, 0.0059, 0.0024], ["Ga", 0.1677, 0.3381, 0.0004], ["Ga", 0.3361, 0.672, 0.9998], ["Ga", 0.329, 0.1647, 0.9987], ["Ga", 0.4989, 0.5015, 0.0011], ["Ga", 0.6681, 0.8308, 0.0013], ["Ga", 0.5001, 0.0052, 0.9979], ["Ga", 0.6707, 0.3429, 0.9989], ["Ga", 0.8424, 0.6711, 0.0019], ["Ga", 0.8324, 0.1668, 0.0012], ["N", 0.1688, 0.6683, 0.0132], ["N", 0.3387, 0.0055, 0.0133], ["N", 0.1692, 0.1724, 0.0136], ["N", 0.334, 0.5042, 0.0139], ["N", 0.5058, 0.8416, 0.0124], ["N", 0.4978, 0.3318, 0.0121], ["N", 0.6708, 0.6674, 0.014], ["N", 0.8328, 0.9995, 0.0138], ["N", 0.667, 0.1717, 0.0119], ["N", 0.8372, 0.5017, 0.0145], ["N", 0.0103, 0.8419, 0.0131], ["N", 0.9981, 0.3312, 0.0138], ["Ga", 0.1669, 0.667, 0.0532], ["Ga", 0.3343, 0.0009, 0.0531], ["Ga", 0.1682, 0.1683, 0.0536], ["Ga", 0.3331, 0.5006, 0.0536], ["Ga", 0.5005, 0.8351, 0.0531], ["Ga", 0.4994, 0.3323, 0.0528], ["Ga", 0.6671, 0.6664, 0.0539], ["Ga", 0.833, 0.9999, 0.054], ["Ga", 0.6658, 0.1673, 0.0527], ["Ga", 0.8337, 0.4994, 0.0539], ["Ga", 0.0025, 0.8345, 0.0535], ["Ga", 0.9999, 0.3333, 0.0537], ["N", 0.0, 0.5, 0.0668], ["N", 0.1667, 0.8333, 0.0668], ["N", 0.0, 0.0, 0.0668], ["N", 0.1667, 0.3333, 0.0668], ["N", 0.3333, 0.6667, 0.0668], ["N", 0.3333, 0.1667, 0.0668], ["N", 0.5, 0.5, 0.0668], ["N", 0.6667, 0.8333, 0.0668], ["N", 0.5, 0.0, 0.0668], ["N", 0.6667, 0.3333, 0.0668], ["N", 0.8333, 0.6667, 0.0668], ["N", 0.8333, 0.1667, 0.0668], ["Ga", 0.0, 0.5, 0.1072], ["Ga", 0.1667, 0.8333, 0.1072], ["Ga", 0.0, 0.0, 0.1072], ["Ga", 0.1667, 0.3333, 0.1072], ["Ga", 0.3333, 0.6667, 0.1072], ["Ga", 0.3333, 0.1667, 0.1072], ["Ga", 0.5, 0.5, 0.1072], ["Ga", 0.6667, 0.8333, 0.1072], ["Ga", 0.5, 0.0, 0.1072], ["Ga", 0.6667, 0.3333, 0.1072], ["Ga", 0.8333, 0.6667, 0.1072], ["Ga", 0.8333, 0.1667, 0.1072], ["N", 0.1667, 0.6667, 0.1204], ["N", 0.3333, 1.0, 0.1204], ["N", 0.1667, 0.1667, 0.1204], ["N", 0.3333, 0.5, 0.1204], ["N", 0.5, 0.8333, 0.1204], ["N", 0.5, 0.3333, 0.1204], ["N", 0.6667, 0.6667, 0.1204], ["N", 0.8333, 1.0, 0.1204], ["N", 0.6667, 0.1667, 0.1204], ["N", 0.8333, 0.5, 0.1204], ["N", 0.0, 0.8333, 0.1204], ["N", 1.0, 0.3333, 0.1204], ["Ga", 0.1667, 0.6667, 0.1608], ["Ga", 0.3333, 1.0, 0.1608], ["Ga", 0.1667, 0.1667, 0.1608], ["Ga", 0.3333, 0.5, 0.1608], ["Ga", 0.5, 0.8333, 0.1608], ["Ga", 0.5, 0.3333, 0.1608], ["Ga", 0.6667, 0.6667, 0.1608], ["Ga", 0.8333, 1.0, 0.1608], ["Ga", 0.6667, 0.1667, 0.1608], ["Ga", 0.8333, 0.5, 0.1608], ["Ga", 0.0, 0.8333, 0.1608], ["Ga", 1.0, 0.3333, 0.1608], ["N", 0.0, 0.5, 0.174], ["N", 0.1667, 0.8333, 0.174], ["N", 0.0, 0.0, 0.174], ["N", 0.1667, 0.3333, 0.174], ["N", 0.3333, 0.6667, 0.174], ["N", 0.3333, 0.1667, 0.174], ["N", 0.5, 0.5, 0.174], ["N", 0.6667, 0.8333, 0.174], ["N", 0.5, 0.0, 0.174], ["N", 0.6667, 0.3333, 0.174], ["N", 0.8333, 0.6667, 0.174], ["N", 0.8333, 0.1667, 0.174], ["Ga", 0.0, 0.5, 0.2144], ["Ga", 0.1667, 0.8333, 0.2144], ["Ga", 0.0, 0.0, 0.2144], ["Ga", 0.1667, 0.3333, 0.2144], ["Ga", 0.3333, 0.6667, 0.2144], ["Ga", 0.3333, 0.1667, 0.2144], ["Ga", 0.5, 0.5, 0.2144], ["Ga", 0.6667, 0.8333, 0.2144], ["Ga", 0.5, 0.0, 0.2144], ["Ga", 0.6667, 0.3333, 0.2144], ["Ga", 0.8333, 0.6667, 0.2144], ["Ga", 0.8333, 0.1667, 0.2144], ["N", 0.1667, 0.6667, 0.2276], ["N", 0.3333, 1.0, 0.2276], ["N", 0.1667, 0.1667, 0.2276], ["N", 0.3333, 0.5, 0.2276], ["N", 0.5, 0.8333, 0.2276], ["N", 0.5, 0.3333, 0.2276], ["N", 0.6667, 0.6667, 0.2276], ["N", 0.8333, 1.0, 0.2276], ["N", 0.6667, 0.1667, 0.2276], ["N", 0.8333, 0.5, 0.2276], ["N", 0.0, 0.8333, 0.2276], ["N", 1.0, 0.3333, 0.2276], ["H", 0.3333, 1.0, 0.2486], ["H", 0.1667, 0.1667, 0.2486], ["H", 0.3333, 0.5, 0.2486], ["H", 0.5, 0.8333, 0.2486], ["H", 0.6667, 0.6667, 0.2486], ["H", 0.6667, 0.1667, 0.2486], ["H", 0.8333, 0.5, 0.2486], ["H", 0.0, 0.8333, 0.2486], ["H", 1.0, 0.3333, 0.2486], ["O", 0.7486, 0.8114, 0.882], ["O", 0.0949, 0.4672, 0.6668], ["O", 0.7031, 0.8153, 0.9618], ["O", 0.4609, 0.5442, 0.8634], ["O", 0.3189, 0.4365, 0.6612], ["Ge", 0.3917, 0.8143, 0.8472], ["O", 0.0495, 0.0299, 0.8684], ["O", 0.3703, 0.145, 0.6139], ["O", 0.3955, 0.6859, 0.9644], ["Ge", 0.1886, 0.4431, 0.6411], ["O", 0.5569, 0.1169, 0.6439], ["O", 0.9919, 0.0315, 0.9637], ["O", 0.2837, 0.8019, 0.6727], ["Ge", 0.042, 0.9917, 0.6784], ["O", 0.7068, 0.8013, 0.6187], ["O", 0.483, 0.5384, 0.6162], ["Ge", 0.7877, 0.5358, 0.9447], ["O", 0.2076, 0.5452, 0.9196], ["O", 0.3958, 0.8197, 0.8115], ["O", 0.1041, 0.2074, 0.7487], ["O", 0.2625, 0.6454, 0.8592], ["O", 0.5515, 0.8335, 0.8571], ["O", 0.4213, 0.1006, 0.9105], ["Ge", 0.8261, 0.9733, 0.9432], ["O", 0.8021, 0.1183, 0.9628], ["Ge", 0.8203, 0.6864, 0.8112], ["O", 0.1814, 0.111, 0.7954], ["Ge", 0.6693, 0.1039, 0.9376], ["O", 0.1646, 0.3434, 0.8711], ["O", 0.7126, 0.0167, 0.6658], ["O", 0.0134, 0.61, 0.772], ["O", 0.9598, 0.0363, 0.7032], ["O", 0.583, 0.2967, 0.7117], ["Ge", 0.3197, 0.9512, 0.9354], ["O", 0.9347, 0.9425, 0.9192], ["O", 0.9745, 0.8486, 0.8107], ["O", 0.1531, 0.1345, 0.6575], ["O", 0.4753, 0.7827, 0.6487], ["O", 0.8896, 0.6765, 0.966], ["Ge", 0.617, 0.7184, 0.8586], ["O", 0.3601, 0.8735, 0.6074], ["O", 0.5154, 0.0411, 0.9577], ["O", 0.2775, 0.1094, 0.962], ["O", 0.6993, 0.7196, 0.8278], ["O", 0.2713, 0.4528, 0.8204], ["Ge", 0.5891, 0.6462, 0.9418], ["O", 0.1271, 0.3172, 0.6161], ["Ge", 0.1725, 0.1955, 0.8814], ["Ge", 0.7338, 0.3117, 0.7283], ["Ge", 0.5504, 0.6727, 0.6391], ["O", 0.2942, 0.6777, 0.766], ["O", 0.6218, 0.7066, 0.6724], ["Ge", 0.4135, 0.1774, 0.719], ["O", 0.8643, 0.6876, 0.6185], ["O", 0.4991, 0.6796, 0.9163], ["Si", 0.9638, 0.6214, 0.6321], ["O", 0.8799, 0.5211, 0.9167], ["Ge", 0.4254, 0.1071, 0.8752], ["O", 0.1605, 0.336, 0.9628], ["Ge", 0.1739, 0.7305, 0.7587], ["Ge", 0.5172, 0.3785, 0.8525], ["Ge", 0.9262, 0.8729, 0.8857], ["Ge", 0.6004, 0.8548, 0.6798], ["Si", 0.5094, 0.2277, 0.6325], ["O", 0.3666, 0.8429, 0.9158], ["O", 0.2155, 0.8835, 0.777], ["Ge", 0.8393, 0.5292, 0.7606], ["O", 0.9691, 0.306, 0.918], ["Si", 0.4063, 0.483, 0.8017], ["O", 0.121, 0.7594, 0.6272], ["Ge", 0.3584, 0.6954, 0.9301], ["Si", 0.8676, 0.8384, 0.6285], ["Si", 0.6488, 0.9788, 0.7408], ["Si", 0.4353, 0.7601, 0.7844], ["Ge", 0.9678, 0.0425, 0.7392], ["O", 0.3528, 0.1593, 0.7525], ["O", 0.5517, 0.89, 0.7667], ["O", 0.252, 0.8412, 0.9648], ["O", 0.9809, 0.9705, 0.6127], ["O", 0.8556, 0.5708, 0.8291], ["O", 0.8834, 0.4241, 0.8698], ["O", 0.6645, 0.5101, 0.8702], ["O", 0.3067, 0.2392, 0.7042], ["O", 0.7632, 0.6145, 0.7785], ["O", 0.5776, 0.8642, 0.7143], ["O", 0.9582, 0.5014, 0.6132], ["Ge", 0.8447, 0.5601, 0.8652], ["O", 0.5095, 0.5076, 0.964], ["O", 0.007, 0.9193, 0.7529], ["O", 0.183, 0.753, 0.7229], ["O", 0.8024, 0.0035, 0.7487], ["O", 0.8958, 0.8613, 0.6605], ["O", 0.0094, 0.4842, 0.9632], ["O", 0.6402, 0.3479, 0.6154], ["O", 0.6517, 0.1197, 0.7333], ["O", 0.9108, 0.5595, 0.6625], ["O", 0.4683, 0.295, 0.6579], ["O", 0.4839, 0.6475, 0.7932], ["Si", 0.2369, 0.8664, 0.6985], ["O", 0.3417, 0.2278, 0.8683], ["Ge", 0.1325, 0.0587, 0.9392], ["O", 0.7065, 0.9853, 0.9202], ["Ge", 0.9156, 0.4061, 0.6728], ["O", 0.177, 0.2019, 0.917], ["O", 0.7033, 0.6073, 0.9246], ["O", 0.355, 0.3978, 0.7732], ["O", 0.6953, 0.3734, 0.9614], ["O", 0.9539, 0.7354, 0.8766], ["Ge", 0.0931, 0.4181, 0.943], ["Ge", 0.2493, 0.2225, 0.7667], ["Ge", 0.8629, 0.3655, 0.9041], ["O", 0.4941, 0.4201, 0.8187], ["O", 0.3729, 0.0134, 0.706], ["O", 0.8197, 0.5125, 0.7252], ["O", 0.6955, 0.2264, 0.9121], ["O", 0.1572, 0.9321, 0.9222], ["O", 0.7594, 0.3455, 0.7649], ["O", 0.859, 0.3179, 0.7033], ["Ge", 0.3114, 0.2771, 0.6695], ["O", 0.359, 0.9467, 0.858], ["O", 0.8348, 0.2768, 0.6475], ["Si", 0.7075, 0.1218, 0.6426], ["O", 0.2641, 0.6098, 0.6216], ["Ge", 0.2827, 0.4994, 0.855], ["Ge", 0.0941, 0.9355, 0.7847], ["Ge", 0.2945, 0.7754, 0.6379], ["O", 0.7275, 0.0729, 0.6121], ["O", 0.5584, 0.2402, 0.8552], ["O", 0.112, 0.8914, 0.6889]]}, "definitions": "The barrier for holes is the channel's valence edge less the insulator's, and that for electrons is the insulator's conduction edge less the channel's. By our own rule, the glass's valence edge passes over one filled level for every 20 anions, which in oxides usually puts it 0.2 to 0.7 eV under the highest, and with nitrogen can put it further. Its conduction edge passes over up to as many empty levels that are spread over fewer than ten atoms.", "run_times": ["r²SCAN and HSE06 on the channel's crystal (4 atoms): 11 s on 16 vCPUs (Intel Xeon).", "melt, quench and vibrations of the glass with PET-MAD, 6 runs (120 atoms): 2,340 to 3,196 s each on 4 vCPUs (AMD EPYC).", "r²SCAN relaxation of the glass in the DFT code, 6 runs (120 atoms): 107 to 389 s each on 16 vCPUs (AMD EPYC, Intel Xeon).", "levels of the glass in the DFT code, once with HSE06 and twice with dielectric-dependent PBE0, 6 runs (120 atoms): 426 to 855 s each on 16 vCPUs (AMD EPYC, Intel Xeon).", "melt and quench of the insulator on the channel with PET-MAD, 10 runs (297 atoms): 1,102 to 2,751 s each on 16 vCPUs (AMD EPYC).", "r²SCAN relaxation of the stack in the DFT code, 10 runs (387 atoms): 268 to 694 s each on 16 vCPUs (AMD EPYC, Intel Xeon)."]}